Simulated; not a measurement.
{"formula": "YNi3B2", "space_group": "P6/mmm", "property": "Bader charges", "method": {"name": "r²SCAN, with Bader's analysis of the density", "program": "our DFT code", "known_error": "In our tests on over 100 crystals, our DFT code's and VASP's mean charges of an element differed by 0.01 e in the median, and by about 0.3 e at most, in perchlorates, where our DFT code's match a calculation with all the electrons."}, "notes": ["A Bader charge is not an oxidation state: in a salt it's usually smaller, and in an alloy it also counts how the atoms share the space.", "Our own script averages the atoms' charges, and gives any maximum of the density on a bond between two like atoms of a non-metal or metalloid to those atoms.", "Electrons between the atoms, as in an electride, count as an atom's unless the density has a maximum there."], "structure": {"cell": {"a": 4.95, "c": 3.117}, "sites": [["Y", "1a", 0, 0, 0], ["Ni", "3g", 0.5, 0, 0.5], ["B", "2c", "1/3", "2/3", 0]], "relaxed_in": "r²SCAN", "starting_structure": "a calculated one from the Alexandria database"}, "values": {"mean_charges_e": {"Y": 1.69, "Ni": -0.27, "B": -0.44}, "mean_basin_volumes_Å3": {"Y": 13.2, "Ni": 11.7, "B": 9.0}}, "ground_state": {"method": "r²SCAN", "program": "our DFT code", "energy_above_hull_meV_per_atom": 73, "magnetic_order": "none"}, "run_times": {"this_property": ["Our DFT code, r²SCAN single point with Bader charges (6 atoms, 1,600 k-points): 13 s on 4 vCPUs (AMD EPYC)."]}}